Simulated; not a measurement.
{"formula": "Y3Pd2Si3", "space_group": "Cmcm", "property": "dilute substitutional solute", "of": {"solute": "As"}, "method": {"name": "r²SCAN supercell, relaxed in a fixed cell and corrected for its strain", "program": "dft", "known_error": "In pure non-magnetic metals, plain r²SCAN missed 22 measured heats of solution by 0.13 eV on average and up to 0.5, 32 changes of volume by 0.6 Å³ and up to 3.8, with transition metals' the worst, and 18 bindings with a vacancy by 0.07 eV and up to 0.2, and all three heats at saturation were 0.3 to 0.7 eV too high; no compound was checked."}, "notes": ["One atom of As took the place of one of Si or Pd or Y in a supercell of 80 atoms that repeats every 10.4 Å, and the atoms were relaxed in the fixed cell. Each of five unlike sites was calculated.", "An element's sites are numbered in the order in which the structure lists them."], "structure": {"cell": {"a": 4.255, "b": 10.408, "c": 14.189}, "sites": [["Y", "4c", 0, 0.1317, 0.25], ["Y", "8f", 0, 0.4087, 0.1096], ["Pd", "8f", 0, 0.2995, 0.5965], ["Si", "4c", 0, 0.8358, 0.25], ["Si", "8f", 0, 0.1052, 0.0392]], "relaxed_in": "r²SCAN", "starting_structure": "a calculated one from the Materials Project"}, "values": {"replaces": "Si", "site": ["Si", "4c", 0, 0.8358, 0.25], "heat_of_solution_from_its_element_eV": -2.41, "chemical_potential_of_the_replaced_atom_for_that_heat_from_its_element_eV": -1.31, "heat_of_solution_at_saturation_eV": 0.74, "change_of_volume_Å3_per_solute_atom": 0.8}, "ground_state": {"method": "r²SCAN", "program": "dft", "energy_above_hull_meV_per_atom": 4, "magnetic_order": "none"}, "notes_on_the_results": {"notes": ["Its heat of solution on Si1 is −2.41 eV, counted from black As (space group Cmce, not its usual form), so dissolving it gives off heat. That is for the growth of the host that favours the solute most, with a chemical potential, counted from the element at 0 K, of −1.31 eV for Si, in equilibrium with solid YPdSi from the Materials Project and solid YPd from the Materials Project. The heat would be −1.86 eV on Si2, −0.02 eV on Pd, 1.49 eV on Y1 and 2.11 eV on Y2, in the growth that favours each. So those differences needn't be site preferences. The As prefers the site of Si1 to that of Pd by 2.39 eV where the host is grown poorest in Si, and the site of Si1 to that of Pd by 1.94 eV where it is poorest in Pd or Y. At saturation the heat on Si1 is 0.74 eV, with chemical potentials, counted from the elements at 0 K, of −2.69 eV for As and −0.86 eV for Si, in equilibrium with solid Y₃PdSi₃ from Alexandria, solid YPdSi from the Materials Project and solid YAs from the Materials Project. That heat depends on how stable solid Y₃PdSi₃ really is, for which only a predicted structure was used. The higher the heat at saturation, the less dissolves.", "With the As on Si1, relaxing moves the nearest atoms: 2 Pd by 0.08 Å outwards; 7 Y by 0.01 Å outwards on average. The As ends 0.05 Å off the site, and as nearest neighbours has 2 Pd at 2.70 Å and 7 Y at 3.02 to 3.05 Å. By the cell's stress and the host's bulk modulus, each atom of As would swell the crystal by 0.8 Å³, or 4% of a mean atom's volume. This state has no moments, and no run started with one on the solute.", "On Si2 the As would change the volume by +2.2 Å³, and has 1 Si at 2.51 Å, 3 Pd at 2.59 to 3.02 Å and 3 Y at 2.96 to 3.01 Å. On Pd it would change the volume by +2.5 Å³, and has 4 Si at 2.56 to 3.34 Å and 5 Y at 2.89 to 3.02 Å. On Y1 it would change the volume by −2.4 Å³, ends 1.08 Å off the site, and has 1 Si at 2.37 Å. On Y2 it would change the volume by −2.0 Å³, ends 1.20 Å off the site, and has 2 Si at 2.48 Å and 1 Y at 2.88 Å.", "No site between the atoms was calculated. Each cell was relaxed again after the As had been pushed 0.3 Å off its place, so that no symmetry could hold it. That gained no more than 0.02 eV. A lower form may still have been missed. Zero-point motion and the entropy of vibrations are left out."]}, "run_times": {"this_property": ["Choice of a supercell: 3 s on 16 vCPUs (AMD EPYC).", "r²SCAN single point, 13 runs: from 40 s (16 atoms, 480 k-points) to 4.2 min (80 atoms, 96 k-points) on 16 vCPUs (AMD EPYC), summing to 31 min.", "r²SCAN relaxation in a fixed cell, 15 runs (80 atoms, 18 k-points): from 64 s to 3.2 min (both of those: 5 steps) on 16 vCPUs, summing to 27 min.", "Together these used 15 vCPU-hours.", "Its runs, timed or not, include those on the perfect crystal, but not any shared ones behind its elements' energies and its competing phases."]}}